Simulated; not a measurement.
{"series": "Responses to fields and strains: Hf0.5Zr0.5O2 with 4 Al on cation sites, 2 X on cation sites and 2 anion vacancies, in a cell of 32 formula units, stress-free", "what_changes": "the element X", "about": "These values are gathered from the members' own records, and the series may have further members that aren't given here. A pair of members is compared in the methods that have both. The methods disagree on it if two put it in opposite orders, each by more than any stated margin, and it's otherwise too close to tell if one is within that margin. Signs are counted likewise. A percentage is null where the mean size is within the margin. Agreement between methods doesn't show that they're right.", "quantities": [{"quantity": "the polar phase's mean static permittivity", "methods_and_checks": ["DFT, for one domain at 0 K, from structures that the learned potential PET-MAD proposed. Each functional has its own relaxations. Against measurements, the static permittivity of stress-free cells in r²SCAN+rVV10 had errors of −31 to +145% (8 values) in HfO2 and its alloys and −11 to +27% (6 values) in ZrO2 and its alloys."], "members": [{"member": "Si", "note": "In r²SCAN+rVV10, r²SCAN and HSE06 the polar cell lies 26 to 30% of the way from the pure phase to the monoclinic phase, so its piezoelectric constants can be far from an undistorted one's.", "r²SCAN+rVV10": 24.5, "r²SCAN": 24.6, "PBEsol": 26.2, "LDA": 24.5, "HSE06": 23.9}, {"member": "Ge", "note": "In r²SCAN+rVV10 and PBEsol the polar cell lies 25% of the way from the pure phase to the monoclinic phase, so its piezoelectric constants can be far from an undistorted one's. In LDA the polar cell would deform if it were wholly free, so its permittivity is only that of a held cell.", "r²SCAN+rVV10": 22.9, "PBEsol": 24.0}, {"member": "Ce", "note": "In r²SCAN and HSE06 the polar cell lies 25 to 30% of the way from the pure phase to the tetragonal phase, so its piezoelectric constants can be far from an undistorted one's.", "r²SCAN+rVV10": 26.7, "r²SCAN": 28.3, "PBEsol": 28.3, "LDA": 27.0, "HSE06": 28.3}, {"member": "Ti", "note": "In r²SCAN and HSE06 the polar cell lies 25 to 28% of the way from the pure phase to the monoclinic phase, so its piezoelectric constants can be far from an undistorted one's. Of two searches for the stress-free polar phase, before any neutral vacancy was added, the less distorted cell was kept, which lay 20% of the way to another phase or variant. The other, at 33%, was 5 meV per formula unit lower in r²SCAN+rVV10.", "r²SCAN+rVV10": 23.4, "r²SCAN": 24.1, "PBEsol": 25.4, "LDA": 24.8, "HSE06": 24.3}]}, {"quantity": "the polar phase's e33, in C/m²", "methods_and_checks": ["DFT, for one domain at 0 K, from structures that the learned potential PET-MAD proposed. Each functional has its own relaxations. Signs are for an axis along the polarisation, as counted from the fluorite structure. This quantity wasn't checked against measurements in HfO2 or ZrO2."], "members": [{"member": "Si", "note": "In r²SCAN+rVV10, r²SCAN and HSE06 the polar cell lies 26 to 30% of the way from the pure phase to the monoclinic phase, so its piezoelectric constants can be far from an undistorted one's.", "r²SCAN": -1.1, "LDA": -0.93, "HSE06": -1.18}, {"member": "Ge", "note": "In r²SCAN+rVV10 and PBEsol the polar cell lies 25% of the way from the pure phase to the monoclinic phase, so its piezoelectric constants can be far from an undistorted one's. In LDA the polar cell would deform if it were wholly free.", "PBEsol": -1.6}, {"member": "Ce", "note": "In r²SCAN and HSE06 the polar cell lies 25 to 30% of the way from the pure phase to the tetragonal phase, so its piezoelectric constants can be far from an undistorted one's.", "r²SCAN": -1.97, "PBEsol": -2.09, "LDA": -2.16, "HSE06": -2.5}, {"member": "Ti", "note": "In r²SCAN and HSE06 the polar cell lies 25 to 28% of the way from the pure phase to the monoclinic phase, so its piezoelectric constants can be far from an undistorted one's. Of two searches for the stress-free polar phase, before any neutral vacancy was added, the less distorted cell was kept, which lay 20% of the way to another phase or variant. The other, at 33%, was 5 meV per formula unit lower in r²SCAN+rVV10.", "r²SCAN": -2.13, "PBEsol": -2.08, "LDA": -2.0, "HSE06": -2.57}]}, {"quantity": "the polar phase's d33 with its plane clamped, in pm/V", "methods_and_checks": ["DFT, for one domain at 0 K, from structures that the learned potential PET-MAD proposed. Each functional has its own relaxations. Signs are for an axis along the polarisation, as counted from the fluorite structure. This quantity wasn't checked against measurements in HfO2 or ZrO2."], "members": [{"member": "Si", "note": "In r²SCAN+rVV10, r²SCAN and HSE06 the polar cell lies 26 to 30% of the way from the pure phase to the monoclinic phase, so its piezoelectric constants can be far from an undistorted one's. The polar phase's softest strain has a modulus of 11 GPa in r²SCAN+rVV10, 10 GPa in r²SCAN, 12 GPa in PBEsol, 32 GPa in LDA and 19 GPa in HSE06, so the constants d that involve it are uncertain.", "r²SCAN": -3.69, "PBEsol": -6.44, "LDA": -2.74, "HSE06": -3.56}, {"member": "Ge", "note": "In r²SCAN+rVV10 and PBEsol the polar cell lies 25% of the way from the pure phase to the monoclinic phase, so its piezoelectric constants can be far from an undistorted one's. In LDA the polar cell would deform if it were wholly free.", "PBEsol": -5.54}, {"member": "Ce", "note": "In r²SCAN and HSE06 the polar cell lies 25 to 30% of the way from the pure phase to the tetragonal phase, so its piezoelectric constants can be far from an undistorted one's. The polar phase's softest strain has a modulus of 50 GPa in r²SCAN+rVV10, 40 GPa in r²SCAN, 44 GPa in PBEsol, 56 GPa in LDA and 31 GPa in HSE06, so the constants d that involve it are uncertain.", "r²SCAN": -6.02, "PBEsol": -6.31, "HSE06": -8.75}, {"member": "Ti", "note": "In r²SCAN and HSE06 the polar cell lies 25 to 28% of the way from the pure phase to the monoclinic phase, so its piezoelectric constants can be far from an undistorted one's. Of two searches for the stress-free polar phase, before any neutral vacancy was added, the less distorted cell was kept, which lay 20% of the way to another phase or variant. The other, at 33%, was 5 meV per formula unit lower in r²SCAN+rVV10. The polar phase's softest strain has a modulus of 34 GPa in r²SCAN+rVV10, 25 GPa in r²SCAN, 34 GPa in PBEsol, 50 GPa in LDA and 19 GPa in HSE06, so the constants d that involve it are uncertain.", "r²SCAN": -8.11, "PBEsol": -7.08, "LDA": -6.24, "HSE06": -11.13}]}, {"quantity": "the tetragonal phase's mean static permittivity", "methods_and_checks": ["DFT, for one domain at 0 K, from structures that the learned potential PET-MAD proposed. Each functional has its own relaxations. Against measurements, the static permittivity of stress-free cells in r²SCAN+rVV10 had errors of −31 to +145% (8 values) in HfO2 and its alloys and −11 to +27% (6 values) in ZrO2 and its alloys."], "members": [{"member": "Si", "note": "In every method the tetragonal cell has distorted with the cell's own period, and only 41 to 56% of the Hf and Zr that could have eight bonds keep them. That can halve its permittivity. The tetragonal phase's ions don't respond linearly to fields of ±1 MV/cm in r²SCAN+rVV10, so its linear values may hold only for much smaller ones.", "r²SCAN+rVV10": 26.5, "r²SCAN": 24.5, "PBEsol": 28.5, "LDA": 28.1, "HSE06": 23.7}, {"member": "Ge", "note": "In every method the tetragonal cell has distorted with the cell's own period, and only 51 to 56% of the Hf and Zr that could have eight bonds keep them. That can halve its permittivity.", "r²SCAN+rVV10": 24.3, "r²SCAN": 25.4, "PBEsol": 26.0, "LDA": 24.3, "HSE06": 25.1}, {"member": "Ce", "note": "In every method the tetragonal cell has distorted with the cell's own period, and only 36 to 56% of the Hf and Zr that could have eight bonds keep them. That can halve its permittivity.", "r²SCAN+rVV10": 26.4, "r²SCAN": 26.9, "PBEsol": 28.5, "LDA": 27.7, "HSE06": 26.0}, {"member": "Ti", "note": "In every method the tetragonal cell has distorted with the cell's own period, and only 62 to 77% of the Hf and Zr that could have eight bonds keep them. That can halve its permittivity.", "r²SCAN+rVV10": 32.5, "r²SCAN": 30.2, "PBEsol": 43.8, "LDA": 34.3, "HSE06": 28.8}], "agreement": {"margin": 0.3, "all methods": {"on_each_member's_sign": {"agree": 4, "disagree": 0}, "on_each_pair's_order": {"agree": 4, "disagree": 2}}, "r²SCAN against r²SCAN+rVV10": {"on_each_member's_sign": {"agree": 4, "disagree": 0}, "on_each_pair's_order": {"agree": 4, "disagree": 1, "too_close_to_tell": 1}, "mean_difference": -0.675, "mean_absolute_difference_as_percent_of_the_mean_size": 5.4, "mean_absolute_difference_in_changes_between_members_as_percent_of_their_mean_size": 51.4}, "PBEsol against r²SCAN+rVV10": {"on_each_member's_sign": {"agree": 4, "disagree": 0}, "on_each_pair's_order": {"agree": 5, "disagree": 0, "too_close_to_tell": 1}, "mean_difference": 4.27, "mean_absolute_difference_as_percent_of_the_mean_size": 15.6, "mean_absolute_difference_in_changes_between_members_as_percent_of_their_mean_size": 117.0}, "LDA against r²SCAN+rVV10": {"on_each_member's_sign": {"agree": 4, "disagree": 0}, "on_each_pair's_order": {"agree": 5, "disagree": 0, "too_close_to_tell": 1}, "mean_difference": 1.17, "mean_absolute_difference_as_percent_of_the_mean_size": 4.3, "mean_absolute_difference_in_changes_between_members_as_percent_of_their_mean_size": 23.1}, "HSE06 against r²SCAN+rVV10": {"on_each_member's_sign": {"agree": 4, "disagree": 0}, "on_each_pair's_order": {"agree": 4, "disagree": 1, "too_close_to_tell": 1}, "mean_difference": -1.52, "mean_absolute_difference_as_percent_of_the_mean_size": 7.0, "mean_absolute_difference_in_changes_between_members_as_percent_of_their_mean_size": 64.4}}}, {"quantity": "the monoclinic phase's mean static permittivity", "methods_and_checks": ["DFT, for one domain at 0 K, from structures that the learned potential PET-MAD proposed. Each functional has its own relaxations. Against measurements, the static permittivity of stress-free cells in r²SCAN+rVV10 had errors of −31 to +145% (8 values) in HfO2 and its alloys and −11 to +27% (6 values) in ZrO2 and its alloys."], "members": [{"member": "Si", "r²SCAN+rVV10": 17.5, "r²SCAN": 17.5, "PBEsol": 18.1, "LDA": 17.3, "HSE06": 16.9}, {"member": "Ge", "r²SCAN+rVV10": 19.0, "r²SCAN": 18.8, "PBEsol": 20.7, "LDA": 18.9, "HSE06": 17.7}, {"member": "Ce", "r²SCAN+rVV10": 19.3, "r²SCAN": 19.6, "PBEsol": 20.4, "LDA": 19.5, "HSE06": 19.0}, {"member": "Ti", "r²SCAN+rVV10": 18.6, "r²SCAN": 19.0, "PBEsol": 19.2, "LDA": 18.3, "HSE06": 18.4}], "agreement": {"margin": 0.2, "all methods": {"on_each_member's_sign": {"agree": 4, "disagree": 0}, "on_each_pair's_order": {"agree": 4, "disagree": 2}}, "r²SCAN against r²SCAN+rVV10": {"on_each_member's_sign": {"agree": 4, "disagree": 0}, "on_each_pair's_order": {"agree": 5, "disagree": 0, "too_close_to_tell": 1}, "mean_difference": 0.125, "mean_absolute_difference_as_percent_of_the_mean_size": 1.2, "mean_absolute_difference_in_changes_between_members_as_percent_of_their_mean_size": 36.2}, "PBEsol against r²SCAN+rVV10": {"on_each_member's_sign": {"agree": 4, "disagree": 0}, "on_each_pair's_order": {"agree": 5, "disagree": 1}, "mean_difference": 1.0, "mean_absolute_difference_as_percent_of_the_mean_size": 5.4, "mean_absolute_difference_in_changes_between_members_as_percent_of_their_mean_size": 65.5}, "LDA against r²SCAN+rVV10": {"on_each_member's_sign": {"agree": 4, "disagree": 0}, "on_each_pair's_order": {"agree": 6, "disagree": 0}, "mean_difference": -0.1, "mean_absolute_difference_as_percent_of_the_mean_size": 1.1, "mean_absolute_difference_in_changes_between_members_as_percent_of_their_mean_size": 27.6}, "HSE06 against r²SCAN+rVV10": {"on_each_member's_sign": {"agree": 4, "disagree": 0}, "on_each_pair's_order": {"agree": 5, "disagree": 1}, "mean_difference": -0.6, "mean_absolute_difference_as_percent_of_the_mean_size": 3.2, "mean_absolute_difference_in_changes_between_members_as_percent_of_their_mean_size": 62.1}}}]}